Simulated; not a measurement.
{"formula": "Y(SH)S", "space_group": "P2_1/m", "property": "orbital make-up of the electronic states", "method": {"name": "r²SCAN, with Löwdin's projections of the states", "program": "our DFT code", "known_error": "In our tests on 61 crystals, our DFT code and VASP agreed within 0.05 eV on a centre and 1 point on a share nine times in ten, but another choice of orbitals often changes a share by 10 to 60% of itself, and typically moves a centre by 0.1 eV, or by 0.3 for an early metal's d and 0.7 for a metal's p."}, "notes": ["Our DFT code projects the states on free atoms' orbitals, made orthogonal by Löwdin's method, and our own script averages over energy, so counts and shares are approximate.", "A shell's centre is the mean energy of the middle 80% of its filled states, over all its element's atoms, and its marks are the means around their 10% and 90% points. Its count includes its share of the bonds, so a formally empty shell has one too.", "Energies are from the valence-band top, and states are counted down to −12 eV, or −17 for Y 4d and S 3p. A shell may have gaps between its marks, so its centre is a mean and needn't be a level. Weight in a distant band can pull a mark far out, and the centre too.", "The shares of the highest filled and the lowest empty state are means over any states that are degenerate with them. Those within 0.3 eV can differ, since a flatter band nearby can outweigh that state.", "The rest of the states lies in shells that aren't named, such as most elements' outer s, or in no orbital, as between the atoms. Most metals' empty p shells aren't projected on, so their neighbours' counts and shares take in part of that weight.", "The d shell of Y is wide enough to take in part of the neighbours' states, so its weight in the filled states can be too high.", "The remaining notes are on the crystal's structure and ground state.", "The gap in r²SCAN is typically 20 to 30% too narrow, by our tests."], "values": {"filled_shells": {"Y 4d": {"electrons_per_atom": 1.7, "centre_eV": null, "lower_mark_eV": null, "upper_mark_eV": -0.9}, "H 1s": {"electrons_per_atom": 0.5, "centre_eV": -5.08, "lower_mark_eV": -5.9, "upper_mark_eV": -3.0}, "S 3p": {"electrons_per_atom": 4.7, "centre_eV": -2.05, "lower_mark_eV": -4.7, "upper_mark_eV": -0.6}}, "shares_within_0.3_eV_of_the_valence_band_top_percent": {"S 3p": 92, "Y 4d": 6, "the rest": 2}, "shares_within_0.3_eV_of_the_conduction_band_bottom_percent": {"Y 4d": 64, "S 3p": 14, "H 1s": 10, "the rest": 13}, "shares_of_the_highest_filled_state_percent": {"S 3p": 93, "Y 4d": 4, "the rest": 2}, "shares_of_the_lowest_empty_state_percent": {"Y 4d": 58, "S 3p": 14, "H 1s": 11, "the rest": 16}}, "structure": {"cell": {"a": 5.383, "b": 4.182, "c": 7.218, "beta": 109.18}, "sites": [["Y", "2e", 0.1701, 0.25, 0.3182], ["H", "2e", 0.505, 0.25, 0.9224], ["S", "2e", 0.7213, 0.25, 0.4253], ["S", "2e", 0.7606, 0.25, 0.9389]], "relaxed_in": "r²SCAN", "starting_structure": "a calculated one, made by putting other elements into a structure from the Materials Project or the Crystallography Open Database and relaxing it with the learned potential PET-OMat"}, "ground_state": {"method": "r²SCAN", "program": "our DFT code", "energy_above_hull_meV_per_atom": 7, "magnetic_order": "none"}, "notes_on_the_results": {"notes": ["Part of Y 4d lies far down, among the s bands, which pull its lower mark down to −11.2 eV, and can pull its centre too, which comes out at −3.10 eV, so neither is given as a value."]}, "run_times": {"this_property": ["Our DFT code, r²SCAN single point with density of states (8 atoms, 120 k-points, 1,144-point k-mesh for the density of states): 24 s on 16 vCPUs (Intel Xeon)."]}}